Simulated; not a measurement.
{"formula": "MgZn3", "space_group": "P6_3/mmc", "property": "orbital make-up of the electronic states", "method": {"name": "r²SCAN, with Löwdin's projections of the states", "program": "our DFT code", "known_error": "In our tests on 61 crystals, our DFT code and VASP agreed within 0.05 eV on a centre and 1 point on a share nine times in ten, but another choice of orbitals often changes a share by 10 to 60% of itself, and typically moves a centre by 0.1 eV, or by 0.3 for an early metal's d and 0.7 for a metal's p."}, "notes": ["Our DFT code projects the states on free atoms' orbitals, made orthogonal by Löwdin's method, and our own script averages over energy, so counts and shares are approximate.", "A shell's centre is the mean energy of the middle 80% of its filled states, over all its element's atoms, and its marks are the means around their 10% and 90% points. Its count includes its share of the bonds, so a formally empty shell has one too.", "In our tests against measurement (in arXiv:1505.05245 and arXiv:2007.11150), r²SCAN put the d states of Zn and Cd 1.6 to 3.2 eV too high.", "Energies are from the Fermi level, and states are counted down to −17 eV. A shell may have gaps between its marks, so its centre is a mean and needn't be a level. Weight in a distant band can pull a mark far out, and the centre too.", "Densities of states are of both spins, and are converged to about 5%, except beside narrow peaks and in dips. Those at the Fermi level are averaged over about 0.1 eV, so beside a steep edge they take in its tail."], "caution": "Some of these results are doubtful; see the notes after them.", "structure": {"cell": {"a": 5.738, "c": 4.37}, "sites": [["Mg", "2c", "1/3", "2/3", 0.25], ["Zn", "6h", 0.8402, 0.6804, 0.25]], "relaxed_in": "r²SCAN", "starting_structure": "a calculated one from the Materials Project"}, "values": {"filled_shells": {"Zn 3d": {"electrons_per_atom": 10.0, "centre_eV": -7.94, "lower_mark_eV": -8.4, "upper_mark_eV": -7.5}}, "states_at_the_fermi_level_per_eV_per_atom": 0.23, "mean_states_per_eV_per_atom_in_ranges_from_the_fermi_level": {"−1.5 to 0 eV": 0.24, "−0.3 to 0 eV": 0.22, "0 to 0.3 eV": 0.23, "0 to 1.5 eV": 0.28}, "shares_at_the_fermi_level_percent": {"Zn 3d": 2, "the rest": 98}, "states_at_the_fermi_level_per_eV_per_atom_of_its_element": {"Zn 3d": 0.006}}, "ground_state": {"method": "r²SCAN", "program": "our DFT code", "energy_above_hull_meV_per_atom": 69, "magnetic_order": "none"}, "notes_on_the_results": {"notes": ["Within 1.5 eV of the Fermi level the density of states, per eV and atom and averaged over about 0.1 eV, is highest (0.35) at +0.85 eV. Within 1.5 eV of the Fermi level it is lowest (0.22) at −0.10 eV.", "The rest of the states lies in shells that aren't named, such as most elements' outer s, or in no orbital, as between the atoms. At the Fermi level it is so large that the named shells are a poor description. Most metals' empty p shells aren't projected on, so their neighbours' counts and shares take in part of that weight.", "The remaining notes are on the crystal's structure and ground state.", "Another structure of this formula, one from Alexandria in space group R-3m, lies 45 meV per atom below the crystal."]}, "run_times": {"this_property": ["Our DFT code, r²SCAN single point with density of states (8 atoms, 392 k-points, 2,535-point k-mesh for the density of states): 16 s on 4 vCPUs (AMD EPYC)."]}}